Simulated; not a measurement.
{"fragment": "N2", "formula": "N2", "face": "CsCl-type RuSi(110)", "about": "Part of a network of reactions for the thermal atomic layer deposition of RuSi on itself. The slab was cut from the crystal at rev-vdW-DF2's lattice (a = 2.931 Å), and is 6.3 Å thick, with its lowest 50% of atoms held and Ru and Si outermost. In rev-vdW-DF2 it had the lowest surface energy of 8 endings of 5 low-index faces that aren't polar, each in its smallest cell, at chemical potentials midway between those of the film's equilibria with its two neighbouring solids. In rev-vdW-DF2's tests of this slab with Cl, CO and an adatom, a finer k-mesh than the energies' moved an energy of adsorption by up to 0.03 eV (1.5%), a wider cell (where the site was the same) by 0.02 eV (1.1%), and more held layers by 0.04 eV (2.2%), where the percentages are of those energies' mean size. The film is taken to be this form of the crystal, though it may grow in another, or be amorphous.", "method": "Plane-wave PAW DFT. rev-vdW-DF2 made the structures and vibrations, from starts that learned potentials proposed, and r²SCAN+rVV10, optB88-vdW and RPBE are single points on those structures. optB88-vdW is close kin to rev-vdW-DF2, so their agreement shows little, and RPBE has no dispersion, so it binds large fragments too weakly. A star marks what is adsorbed. Each fragment is alone in its cell on a clean face, where a film that grows is crowded and rough. Energies are electronic, with no zero-point energy unless they say so. The slab is Ru32Si32, with its lowest 32 atoms held, in a cell of 0.97 nm² by 22.5 Å, with a dipole correction. Its k-mesh is 2×2 shifted for structures and 3×3 for energies, which are extrapolated from a Gaussian smearing of 0.2 eV. Each energy had a search for lower electronic states. rev-vdW-DF2's also tested for a magnet, and the other methods have spin only where it found one. Free molecules and solids were relaxed in rev-vdW-DF2 too, in cells and meshes of their own, and each method has one cutoff for them and the slab. Atoms count as bonded within 1.22 times the sum of their covalent radii plus 0.1 Å, and hollows of different stacking aren't told apart. Wavenumbers are with the slab held still, so by the reduced mass the stretch of a bond to one of its atoms is too low, by up to about half where that atom is much the lighter.", "search": "The learned potential PET-MAD relaxed 40 starts, which were made by docking it at random sites. It then tried 16 changes to the lowest. Another learned potential relaxed 48 more starts. DFT relaxed 2 of the proposed structures.", "known_errors": ["Against 9 binding energies of H, O and small molecules on Ru, Rh and Ir, derived from measurements, the mean absolute error was 0.33 eV (29% of the mean size) in rev-vdW-DF2, 0.49 (43%) in r²SCAN+rVV10, 0.33 (29%) in optB88-vdW and 0.29 (25%) in RPBE. In rev-vdW-DF2, all of them were too strong. RPBE's error is mostly that of NH₃ and two alkanes, which it binds too weakly or not at all. In rev-vdW-DF2, 7 differences between them of over 0.2 eV (0.61 on average) were 25% off, and 100% had the right sign. So rev-vdW-DF2 missed our pass mark (0.2 eV and 25%, with differences under 50% off and 85% right in sign). Trends between faces are barely tested. No measured case had a halogen, a precursor or a large ligand, or was on Mo or a compound.", "A random 75 early fragments were searched again, about three times as hard and from another seed. In rev-vdW-DF2 that found a state over 0.1 eV lower (3% of a mean formation energy) in 6 of them, by at most 0.8 eV. The larger ones among them had had about 50 to 65 starts on PET-MAD, where later ones have 112."], "adsorption_energy_eV": {"reaction": "N2(g) → N2*", "rev-vdW-DF2": -0.55, "r²SCAN+rVV10": -0.59, "optB88-vdW": -0.53, "RPBE": -0.13, "range": "0.46 eV, 102% of their mean size (0.06 eV without RPBE)", "signs": "agree"}, "formation_energy_eV": {"reaction": "2 NH3(g) → N2* + 3 H2(g)", "rev-vdW-DF2": 1.14, "r²SCAN+rVV10": 1.4, "optB88-vdW": 1.02, "RPBE": 1.48, "range": "0.46 eV, 37% of their mean size (0.38 eV without RPBE)", "signs": "agree"}, "desorption": {"about": "Whole, by detailed balance with an ideal gas, assuming that every collision sticks with no barrier, on 15 sites a nm². It may react sooner. The adsorbate's atoms vibrate harmonically on a rigid slab, with imaginary modes and those under 50 cm⁻¹ raised to that, which understates the entropy of what is loosely bound.", "°C": [200, 300, 400], "rev-vdW-DF2_zero_point_change_on_adsorbing_eV": 0.06, "free_energy_of_adsorption_at_10_Pa_eV": {"rev-vdW-DF2": [0.56, 0.78, 1.0], "r²SCAN+rVV10": [0.51, 0.74, 0.95], "optB88-vdW": [0.58, 0.8, 1.02]}, "log10_rate_constant_per_s": {"rev-vdW-DF2": [10.1, 11.0, 11.6], "r²SCAN+rVV10": [9.7, 10.6, 11.2], "optB88-vdW": [10.4, 11.2, 11.7], "range": [0.7, 0.6, 0.5]}, "unbound_at_this_structure_or_too_weakly_bound_for_a_rate_in": ["RPBE"]}, "in_rev-vdW-DF2": {"bonded": "N to 1 Ru", "bonds_to_the_slab_Å": {"N1–Ru(s)": [1.99]}, "own_bonds_Å": {"N1–N2": 1.12}, "bader_charge_e": -0.2, "bader_charges_e": {"N1": -0.26, "N2": 0.05}, "work_function_eV": {"clean": 5.14, "with_it": 5.15}, "d_band_centre_of_the_bonded_atoms_when_clean_eV": -1.33, "largest_move_of_a_slab_atom_Å": 0.19, "wavenumbers_cm-1": "67 69 324 335 357 2165", "poses_and_their_eV_above_it_on_the_structures_mesh": [["N to 1 Ru", 0.0], ["no bond to the slab", 0.49]], "structure_Å": "N1 0.00 0.00 2.02; N2 0.01 0.00 3.14; Ru(s) -0.01 0.01 0.04"}, "run_times": ["a search for a fragment's poses with the learned potential PET-MAD (66 atoms): 131 s on 16 vCPUs (Intel Xeon).", "relaxations with a learned potential, and not DFT (66 atoms): 6 s on one shared H100.", "rev-vdW-DF2 relaxation of a slab, 3 runs (64 to 66 atoms): 22 to 276 s each on 16 vCPUs (AMD EPYC, Intel Xeon).", "rev-vdW-DF2 single point on a slab, with a search for lower electronic states, 3 runs (64 to 66 atoms): 13 to 166 s each on 16 vCPUs (AMD EPYC).", "r²SCAN+rVV10 single point on a slab, with a search for lower electronic states, 2 runs (64 to 66 atoms): 57 to 99 s each on 16 vCPUs (AMD EPYC).", "optB88-vdW single point on a slab, with a search for lower electronic states, 2 runs (64 to 66 atoms): 25 to 41 s each on 16 vCPUs (AMD EPYC, Intel Xeon).", "RPBE single point on a slab, with a search for lower electronic states, 2 runs (64 to 66 atoms): 15 to 24 s each on 16 vCPUs (AMD EPYC).", "rev-vdW-DF2 force constants of an adsorbate by finite differences in the DFT code (66 atoms): 120 s on 16 vCPUs (AMD EPYC)."]}